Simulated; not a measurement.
{"formula": "AcMoO4Br", "space_group": "C2/m", "property": "effective masses", "method": {"name": "r²SCAN without spin–orbit coupling or phonons, as the bare bands' conductivity masses, averaged over each edge's carriers at 300 K", "program": "The DFT code and BoltzTraP2 26.3.1", "known_error": "In our tests against HSE06 with spin–orbit coupling, r²SCAN's mean masses were 8% off for the electrons of 12 semiconductors and 13% off for the holes of nine, which were mostly too light."}, "notes": ["A carrier's mass is the harmonic mean over directions.", "The distance to the next band is the least at one k-point, among the states within 0.1 eV of the edge.", "Spin–orbit coupling on its heavy atoms can change the masses markedly.", "Values are capped at 50 mₑ. A heavier mass is only rough, and the interpolation's noise can make it far too light.", "Coordinates of k are in the reciprocal axes of the conventional cell.", "The remaining notes are on the crystal's structure and ground state.", "The crystal lies 34 meV per atom above another structure of this formula, one built by analogy with a form of LaMoO₄Br, in space group Pc.", "The gap in r²SCAN is typically 20 to 30% too narrow, by our tests."], "caution": "Some of these results are doubtful; see the notes after them.", "structure": {"cell": {"a": 11.031, "b": 7.738, "c": 7.294, "beta": 105.18}, "sites": [["Ac", "4i", 0.2324, 0, 0.1358], ["Mo", "4i", 0.3656, 0, 0.7411], ["O", "4i", 0.2983, 0, 0.4955], ["O", "4i", 0.4708, 0, 0.2136], ["O", "8j", 0.186, 0.3214, 0.1434], ["Br", "4i", 0.022, 0, 0.7528]], "relaxed_in": "r²SCAN", "starting_structure": "a calculated one from the Alexandria database"}, "values": {"electron_mass_mₑ": 2.5, "electron_masses_by_direction_mₑ": {"at 7° from a": 2.2, "at 7° from the normal to the ab plane": 2.6, "along b": 2.8}, "electron_density_of_states_mass_mₑ": 2.3, "effective_density_of_conduction_states_at_300_K_per_cm3": 8.7e+19, "conduction_bottom_at": "zone-boundary point k = (0, 0, 0.5)", "distance_to_the_next_conduction_band_eV": 0.14, "hole_mass_mₑ": 1.4, "hole_masses_by_direction_mₑ": {"along c": 0.48, "normal to the bc plane": "over 50", "along b": "over 50"}, "hole_density_of_states_mass_mₑ": 9.1, "effective_density_of_valence_states_at_300_K_per_cm3": 6.9e+20, "valence_top_at": "zone-boundary point k = (1, 0, 0)", "distance_to_the_next_valence_band_eV": 0.41}, "ground_state": {"method": "r²SCAN", "program": "dft", "energy_above_hull_meV_per_atom": 34, "magnetic_order": "none"}, "notes_on_the_results": {"notes": ["Holes, whose edge lies at the zone-boundary point k = (1, 0, 0): 0.48 mₑ along c, 750 normal to the bc plane and 3400 along b, with a harmonic mean of 1.45. Their density-of-states mass, with all bands and valleys, is 9.11 mₑ. At the edge's own wavevector, the next band lies 0.55 eV lower. Among the states within 0.1 eV of the edge, that vertical distance falls to about 0.41 eV.", "With spin–orbit coupling the valence top is at Γ, so the holes' masses may differ from these."]}, "run_times": {"this_property": ["r²SCAN single point with band energies, 5 runs (14 atoms, 30 k-points): from 12 s (bands at 55 k-points) to 30 s (bands at 320 k-points) on 16 vCPUs, summing to 1.8 min.", "r²SCAN single point with band energies (14 atoms, 30 k-points, bands at 1 k-point): 8 s on 4 vCPUs (AMD EPYC).", "BoltzTraP2, band interpolation and Boltzmann transport (14 atoms, 6 bands, 575 irreducible k-points): 6 s on 4 vCPUs (AMD EPYC).", "Together these used 29 vCPU-minutes."]}}